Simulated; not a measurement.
{"formula": "Lu4Sc2C3S3", "space_group": "C2/c", "property": "effective masses", "method": {"name": "r²SCAN without spin–orbit coupling or phonons, as the bare bands' conductivity masses, averaged over each edge's carriers at 300 K", "program": "The DFT code and BoltzTraP2 26.3.1", "known_error": "Our tests don't cover masses that fail their checks, or that are from a gap under 0.1 eV."}, "notes": ["Carrier masses, by BoltzTraP2 on the DFT code's bands in r²SCAN without spin–orbit coupling, whose gap is 0.08 eV. They are averaged over the carriers in all of a band edge's valleys at 300 K, with one relaxation time. Below, k is in the reciprocal axes of the conventional cell. The figures in these notes are only a guide, and aren't given as values."], "caution": "Some of these results are doubtful; see the notes after them.", "structure": {"cell": {"a": 10.644, "b": 6.144, "c": 12.816, "beta": 106.04}, "sites": [["Lu", "8f", 0.1182, 0.084, 0.1044], ["Lu", "8f", 0.2155, 0.0827, 0.3956], ["Sc", "8f", 0.0496, 0.4174, 0.9008], ["C", "4c", 0.25, 0.25, 0], ["C", "8f", 0.081, 0.257, 0.5], ["S", "4e", 0, 0.9082, 0.25], ["S", "8f", 0.1626, 0.4208, 0.2502]], "relaxed_in": "r²SCAN", "starting_structure": "a calculated one from the Open Quantum Materials Database"}, "values": {"electron_mass_mₑ": null, "hole_mass_mₑ": null}, "ground_state": {"method": "r²SCAN", "program": "dft", "energy_above_hull_meV_per_atom": 23, "magnetic_order": "none"}, "notes_on_the_results": {"notes": ["Electrons, whose edge lies at the zone-boundary point k = (1, 0, 0): 0.19 mₑ along a, 0.20 along b and 0.68 normal to the ab plane, with a harmonic mean of 0.26. Their density-of-states mass, with all bands and valleys, is 0.81 mₑ. At the edge's own wavevector, the next band lies 0.76 eV higher. Among the states within 0.1 eV of the edge, that vertical distance falls to about 0.53 eV.", "Holes, whose edge lies at Γ: 0.40 mₑ normal to the ab plane, 0.44 along a and 0.44 along b, with a harmonic mean of 0.42. Their density-of-states mass, with all bands and valleys, is 0.64 mₑ. Two bands meet at the edge, to within 5 meV.", "With a gap under 0.1 eV the masses are unsure, since a slight error in the levels could close it, or change a light mass greatly.", "The remaining notes are on the crystal's structure and ground state.", "In r²SCAN, a gap as narrow as this crystal's is often half the real one, or less."]}, "run_times": {"this_property": ["r²SCAN single point with band energies, 6 runs (24 atoms, 120 k-points): from 19 s (bands at 43 k-points) to 2.4 min (bands at 320 k-points) on 16 vCPUs, summing to 8.3 min.", "BoltzTraP2, band interpolation and Boltzmann transport (24 atoms, 4 bands, 773 irreducible k-points): 22 s on 4 vCPUs (Intel Xeon).", "Together these used 2.2 vCPU-hours."]}}